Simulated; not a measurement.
{"formula": "Rb2AgCl2F2", "space_group": "I4/mmm", "property": "optical response and colour of a metal", "method": {"name": "r²SCAN", "program": "dft", "known_error": "In our tests on 21 metals, its reflectance near 633 nm missed the measured one by 4 percentage points in the median, but by 19 to 28 in copper, TiN and AuAl₂, and in an earlier test by 38 in VN."}, "notes": ["The spectrum is that of independent particles, without local fields or spin–orbit coupling. The free electrons' damping isn't calculated, but taken as 0.1 eV. The transitions between bands are smeared by 0.1 eV, and their lifetimes, which would smooth peaks and dips, are left out.", "A reflectance is a flat surface's at normal incidence, and the colour is that of its mirror reflection in daylight. They and ε are means over polarisations. The film is free-standing and has that mean ε, and the sunlight is AM1.5G. The sphere is far smaller than the wavelength, and a value for a range is a mean over photon energy. The dip is the lowest clear local minimum from 390 to 750 nm, and its place is only rough.", "These are the figures of the magnetic order that is given, and can change much with that order. The plasma energy and colour can be far off if the moments are false.", "The lowest plasmon is taken as the first energy at which ε₁ rises through zero with an ε₂ under 2, or under 5 if that zero is sharp. The strongest peak of energy loss can lie far higher.", "The remaining notes are on the crystal's structure and ground state.", "Without a U, r²SCAN can turn an insulating oxide or halide with moments into a metal.", "r²SCAN can give a metal moments that are too large, or that the real one lacks, and can choose the wrong order."], "caution": "The crystal's structure or ground state is in some doubt; see the notes after the results.", "structure": {"cell": {"a": 4.596, "c": 15.484}, "sites": [["Rb", "4e", 0, 0, 0.3783], ["Ag", "2a", 0, 0, 0], ["Cl", "4e", 0, 0, 0.16], ["F", "4c", 0, 0.5, 0]], "relaxed_in": "r²SCAN", "starting_structure": "a calculated one from the Alexandria database"}, "values": {"unscreened_plasma_energy_of_free_electrons_eV": 1.6, "least_unscreened_plasma_energy_over_polarisations_eV": 0.28, "polarisation_of_plasmon_and_onset": "across c", "lowest_plasmon_eV": 1.49, "interband_onset_eV": 0.38, "width_of_clear_window_above_plasmon_eV": 6.68, "reflectance_percent": {"450 nm": 7, "550 nm": 7, "633 nm": 7, "650 nm": 7}, "permittivity_at_633_nm": {"ε1": 2.7, "ε2": 1.0}, "dip_in_reflectance": {"wavelength_nm": 450, "reflectance_percent": 7}, "interband_ε2": {"0.5 eV": 2.3, "0.75 eV": 2.8, "1 eV": 1.4, "1.25 eV": 0.57, "1.5 eV": 0.46, "2 eV": 1.1, "3 eV": 1.6, "5 eV": 0.03}, "colour_CIELAB": {"L*": 33, "a*": -2, "b*": -4, "C*": 4}, "sunlight_absorbed_by_an_opaque_piece_percent": 81, "daylight_through_a_10_nm_film_percent": 86, "width_of_hyperbolic_range_eV": 0.33, "absorption_of_a_small_sphere_in_water_um2_per_um3": {"400 to 700 nm": 6.9, "700 to 1350 nm": 13}, "mean_interband_ε2_from_800_to_2500_nm": 1.6}, "ground_state": {"method": "r²SCAN", "program": "dft", "energy_above_hull_meV_per_atom": 0, "magnetic_order": "ferromagnetic", "kind_of_order_is_decided_in_this_method": false}, "notes_on_the_results": {"notes": ["The free electrons' plasma energy is 1.60 eV (2.0 across c and 0.3 along c). The plasmon is given for light polarised across c, where the crystal conducts best. With the transitions between bands, the lowest plasmon lies at 1.49 eV, where that polarisation's ε₁ rises through zero and ε₂, with the free electrons' part, is 0.63. By axis, the lowest plasmons are: 1.49 eV across c and 3.29 eV along c.", "Up to 8 eV, the mean ε₂ of the transitions between bands has local peaks of 3.0 at 0.7 eV and 2.0 at 2.5 eV. For light polarised across c, the ε₂ of the transitions between bands first reaches 1 at 0.38 eV. It stays under 1 from the plasmon up to 8.17 eV, which is a clear window of 6.68 eV.", "At 633 nm, by axis, ε is 1.0 + 0.22i across c and 6.0 + 2.6i along c. Depending on the polarisation, it reflects 0% across c and 20% along c, a contrast of 20 points.", "Between 0.5 and 5 eV, a small sphere of it in water absorbs with its most prominent peak at 1.06 eV, where its cross-section for each volume is 30 μm² per μm³ and ε is −2.5 + 2.0i for the polarisation that absorbs most. The sphere's plasmon needs ε₁ near −3.5 and a small ε₂.", "From 0.93 eV to 1.26 eV the crystal is hyperbolic: ε₁ is negative for one polarisation and positive for another, and in both larger in size than ε₂. The loss matters least at 1.12 eV, where ε is −2.0 + 1.5i across c and 4.7 + 0.03i along c. Its lower end is set by the negative ε₁, and just beyond it ε is −3.3 + 3.3i across c. Its upper end is set by the negative ε₁, and just beyond it ε is −0.96 + 0.96i across c. The next widest such range is from 0.30 to 0.55 eV.", "The remaining notes are on the crystal's structure and ground state.", "The magnetic order is undecided, since the lowest states are too close to rank with confidence.", "The Ag ions lie on a symmetry axis and, by a rough count from the net moment, may have their d level partly filled, and no run started from a Jahn–Teller distortion that alternates from ion to ion. So r²SCAN could have missed a gap that needs such a distortion, or an order of the orbitals or charges."]}, "run_times": {"this_property": ["r²SCAN single point with independent-particle optics (7 atoms, 512 k-points, 80 bands, k·p interpolation between the k-points, spin-polarised): 2.0 min on 4 vCPUs (Intel Xeon)."]}}